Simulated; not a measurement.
{"formula": "TlCu(SeO4)2", "space_group": "R-3", "property": "relaxed structure and formation energy", "method": {"name": "r²SCAN", "program": "our DFT code", "known_error": "On oxides and halides in our tests, it missed measured formation enthalpies by 0.07 eV per atom and volumes by 1% on average. Its competing phases and elements may have used any of our builds. Put on one zero, their energies agreed within 0.13 meV per atom in nine of ten, but about one magnetic run in fifty ended in another state."}, "notes": ["The values with spin–orbit coupling rest on a further run, with no atom moved and the spins started along c. All the others leave it out. In our tests on six compounds, our DFT code and VASP differed by 0.01 eV per atom on average in the coupling's effect on the formation energy.", "The hull is built from a list of measured and predicted phases of these elements, in the same method. Most of those were relaxed by a learned potential and then loosely by DFT, which in a few left the potential's cell as it was.", "In our tests the cohesive energies of 22 transition metals missed by 0.4 eV per atom on average, and a compound carries its elements' errors in proportion.", "Without spin–orbit coupling, which lowers free atoms of Tl, Pb, Bi and Po, the cohesive energy is too high.", "A label such as O1 counts that element's sites, in the structure's order.", "The formation energy is relative to hcp Tl, fcc Cu, trigonal Se and O₂ molecules.", "Our list of phases has no other structure of this formula, so none was compared.", "r²SCAN binds monovalent Cu in oxides too weakly against divalent Cu and the metal, by about 0.1 eV for each Cu atom in our test against measurement. So it makes Cu₂O unstable against CuO and Cu, though the real one is stable.", "r²SCAN can choose the wrong magnetic order, or give one to a crystal that really has none."], "caution": "Some of these results are doubtful; see the notes after them.", "values": {"formation_energy_eV_per_atom": -0.685, "energy_above_hull_meV_per_atom": 50, "cohesive_energy_eV_per_atom": 3.5, "band_gap_eV": 0.74, "gap_is_direct": true, "least_direct_gap_eV": 0.74, "density_g_per_cm3": 5.21, "volume_Å3_per_atom": 14.7, "magnetic_order": "ferromagnetic", "kind_of_order_is_decided_in_this_method": false, "net_moment_μB_per_formula_unit": 2.0, "formation_energy_with_spin_orbit_eV_per_atom": -0.666, "band_gap_with_spin_orbit_eV": 0.73, "dimensions_of_bonding": 3, "is_polar": false, "nearest_neighbours_Å": {"Se–O": 1.63, "Cu–O": 1.97, "Tl–O": 2.98}, "neighbours": {"Tl": "12 O (6 at 2.98 and 6 at 3.54 Å)", "Cu": "6 O at 1.97 Å [CuO₆ octahedron]", "Se": "4 O (1 at 1.63 and 3 at 1.66 Å) [SeO₄ tetrahedron]", "O1": "1 Se at 1.63 Å and 3 Tl at 2.98 Å", "O2": "1 Se at 1.66 Å, 1 Cu at 1.97 Å (Se–O–Cu 129°) and 1 Tl at 3.54 Å"}, "shortest_distances_of_other_pairs_Å": {"Tl–Se": 3.82}, "lowest_mixture_of_other_formulas": [{"formula": "CuSeO4", "space_group": "Pnma", "share_of_atoms": 0.5, "formation_energy_eV_per_atom": -0.693, "structure_is_from": "the Materials Project"}, {"formula": "TlSeO4", "space_group": "R-3", "share_of_atoms": 0.5, "formation_energy_eV_per_atom": -0.776, "structure_is_by_analogy": true}], "energy_above_that_mixture_meV_per_atom": 50}, "structure": {"cell": {"a": 4.888, "c": 25.57}, "sites": [["Tl", "3a", 0, 0, 0], ["Cu", "3b", 0, 0, 0.5], ["Se", "6c", 0, 0, 0.2325], ["O", "6c", 0, 0, 0.2962], ["O", "18f", 0.0002, 0.3542, 0.1206]], "relaxed_in": "r²SCAN", "before_relaxation": {"source": "a calculated one from the Alexandria database", "space_group": "R-3", "cell": {"a": 4.991, "c": 26.253}, "sites": [["Tl", "3a", 0, 0, 0], ["Cu", "3b", 0, 0, 0.5], ["Se", "6c", 0, 0, 0.232], ["O", "6c", 0, 0, 0.2954], ["O", "18f", 0.0012, 0.3563, 0.1204]]}}, "notes_on_the_results": {"notes": ["DFT reaches this structure both by itself and after a learned potential has taken the relaxation's first steps. No distortion of lower symmetry was looked for, except any that an order of spins or orbitals brings, so the crystal may be unstable against one.", "Through its 12 O, Tl shares edges with 6 Tl and 6 Se, and corners with 6 Cu. Through its 6 O, Cu shares corners with 6 Tl and 6 Se. Through its 4 O, Se shares edges with 3 Tl, and corners with 3 Cu.", "The magnetic order is undecided, since the lowest states are too close to rank with confidence.", "The gap depends on the order: in r²SCAN and on the same k-points, another state, with opposed spins and no net moment, has a gap that is 0.06 eV wider.", "The band gap is direct, at the zone-boundary point k = (0.5, 0, 0.5). Both edges of the gap belong to the minority spin. The conduction bands are as low at a point near k = (0.39, −0.08, 0.78), to within 0.01 eV. Here k is in the reciprocal axes of the conventional cell.", "Without a U, the gap in r²SCAN of a compound with moments on an open d shell can be several times too narrow."]}, "run_times": {"relaxation_and_ground_state": ["The learned potential PET-MAD, first guess at the structure, which DFT may not use (12 atoms): 15 s on 4 vCPUs (AMD EPYC).", "Our DFT code, r²SCAN single point, 6 runs (12 atoms): from 8 s (50 k-points, spin-polarised) to 24 s (64 k-points, light settings) on 4 vCPUs (Intel Xeon), summing to 90 s.", "Our DFT code, r²SCAN single point, 7 runs (spin-polarised): from 7 s (24 atoms, 49 k-points, light settings) to 61 s (48 atoms, 64 k-points, light settings) on 16 vCPUs (Intel Xeon), summing to 2.2 min.", "Our DFT code, r²SCAN relaxation, 5 runs (spin-polarised): from 7 s (12 atoms, 50 k-points, 6 steps) to 2.5 min (48 atoms, 64 k-points, 3 steps) on 16 vCPUs (Intel Xeon), summing to 3.8 min.", "Our DFT code, r²SCAN single point with band energies, 2 runs (12 atoms, 256 k-points, spin-polarised): 13 s (bands at 39 k-points) and 19 s (bands at 135 k-points) on 16 vCPUs (Intel Xeon).", "Our DFT code, r²SCAN single point with band energies (12 atoms, 64 k-points, bands at 17 k-points, spin-polarised): 28 s on 4 vCPUs (Intel Xeon).", "Our DFT code, r²SCAN+SOC single point with band energies (12 atoms, 64 k-points, bands at 17 k-points): 12 s on 16 vCPUs (Intel Xeon).", "Together these used 1.9 vCPU-hours."]}}